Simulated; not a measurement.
{"formula": "KTl2PaS4", "space_group": "P2/m", "property": "relaxed structure and formation energy", "method": {"name": "r²SCAN+rVV10", "program": "dft", "known_error": "On compounds of Pa to Cm in our tests, with or without rVV10, it missed over 50 measured formation enthalpies by 0.07 to 0.08 eV per atom and 147 volumes by 2.2% on average. Its competing phases and elements may have used any of our builds. Put on one zero, their energies agreed within 0.13 meV per atom in nine of ten, but about one magnetic run in fifty ended in another state."}, "notes": ["A learned potential took the relaxation's first steps, and DFT finished it. No distortion of lower symmetry was looked for, except any that an order of spins or orbitals brings, so the crystal may be unstable against one.", "The values with spin–orbit coupling rest on a further run, with no atom moved. All the others leave it out. With Pa to Cm we haven't tested the coupling's effect on the formation energy against measurement, and it can differ much between functionals and between programs.", "The hull is built from a list of measured and predicted phases of these elements, in the same method. Most of those were relaxed by a learned potential and then loosely by DFT, which in a few left the potential's cell as it was.", "In our tests the cohesive energies of Th to Cm missed by up to 1 eV per atom.", "Without spin–orbit coupling, which lowers free atoms of Tl, Pb, Bi and Po, the cohesive energy is too high.", "A label such as Tl1 counts that element's sites, in the structure's order.", "The formation energy is relative to bcc K, hcp Tl, tetragonal Pa and orthorhombic S₈.", "Our list of phases has no other structure of this formula, so none was compared.", "Few compounds of Pa have been made, so a missing competing phase is likelier than usual.", "Protactinium has no stable isotope, so this crystal is radioactive.", "Without spin–orbit coupling, a narrow gap in r²SCAN+rVV10 of a compound of Sb, Te, Hg or Tl can be too wide as well as too narrow.", "With spin–orbit coupling a gap in r²SCAN+rVV10 is usually too narrow, so it needn't be nearer the real one than the gap without."], "structure": {"cell": {"a": 7.438, "b": 4.139, "c": 7.671, "beta": 107.99}, "sites": [["K", "1a", 0, 0, 0], ["Tl", "1f", 0, 0.5, 0.5], ["Tl", "1g", 0.5, 0, 0.5], ["Pa", "1e", 0.5, 0.5, 0], ["S", "2m", 0.2967, 0, 0.7975], ["S", "2n", 0.2916, 0.5, 0.208]], "relaxed_in": "r²SCAN+rVV10", "before_relaxation": {"source": "a calculated one from the Alexandria database", "space_group": "P2/m", "cell": {"a": 7.586, "b": 4.191, "c": 7.759, "beta": 108.49}, "sites": [["K", "1a", 0, 0, 0], ["Tl", "1f", 0, 0.5, 0.5], ["Tl", "1g", 0.5, 0, 0.5], ["Pa", "1e", 0.5, 0.5, 0], ["S", "2m", 0.2997, 0, 0.7999], ["S", "2n", 0.2955, 0.5, 0.2051]]}}, "values": {"formation_energy_eV_per_atom": -1.261, "energy_above_hull_meV_per_atom": 14, "cohesive_energy_eV_per_atom": 4.36, "band_gap_eV": 0.97, "gap_is_direct": false, "least_direct_gap_eV": 1.33, "density_g_per_cm3": 5.97, "volume_Å3_per_atom": 28.08, "magnetic_order": "none", "formation_energy_with_spin_orbit_eV_per_atom": -1.229, "band_gap_with_spin_orbit_eV": 0.73, "least_direct_gap_with_spin_orbit_eV": 1.11, "dimensions_of_bonding": 3, "is_polar": false, "nearest_neighbours_Å": {"Pa–S": 2.55, "K–S": 3.07, "Tl–S": 3.09}, "neighbours": {"K": "6 S at 3.07 Å [KS₆ octahedron, angles 76 to 104°]", "Tl1": "6 S (4 at 3.35 and 2 at 3.57 Å) [TlS₆ octahedron, angles 76 to 104°]", "Tl2": "6 S (4 at 3.09 and 2 at 3.10 Å) [TlS₆ octahedron, angles 74 to 106°]", "Pa": "6 S (2 at 2.55 and 4 at 2.74 Å) [PaS₆ octahedron, angles 82 to 98°]", "S1": "2 Pa at 2.74 Å (98° apart), 1 K at 3.07 Å and 3 Tl (1 at 3.10 and 2 at 3.35 Å)", "S2": "1 Pa at 2.55 Å, 2 K at 3.07 Å and 3 Tl (2 at 3.09 and 1 at 3.57 Å)"}, "lowest_mixture_of_other_formulas": [{"formula": "Tl3PaS4", "space_group": "Cmmm", "share_of_atoms": 0.667, "formation_energy_eV_per_atom": -1.038, "structure_is_from": "OQMD"}, {"formula": "K3PaS4", "space_group": "P2/c", "share_of_atoms": 0.333, "formation_energy_eV_per_atom": -1.751, "structure_is_by_analogy": true}], "energy_above_that_mixture_meV_per_atom": 14}, "notes_on_the_results": {"notes": ["Through its 6 S, Tl1 shares edges with 6 Tl and 2 Pa, and corners with 6 Pa. Through its 6 S, Tl2 shares edges with 6 Tl and 4 Pa. Through its 6 S, Pa shares edges with 6 Tl and 2 Pa, and corners with 6 Tl. That count leaves out K.", "No moments survive from a start with parallel spins.", "The band gap is indirect, from the zone-boundary point k = (0, 0, 0.5) to the zone-boundary point k = (0.5, 0.5, −0.5). The least direct gap lies at the zone-boundary point k = (0, 0, 0.5). Here k is in the reciprocal axes of the conventional cell."]}, "run_times": {"relaxation_and_ground_state": ["The learned potential PET-MAD, first guess at the structure, which DFT may not use (8 atoms): 16 s on 4 vCPUs (AMD EPYC).", "r²SCAN+rVV10 single point, 2 runs (8 atoms): 5 s (32 k-points) and 7 s (48 k-points, spin-polarised) on 4 vCPUs (AMD EPYC).", "r²SCAN+rVV10 single point (8 atoms, 256 k-points): 5 s on 16 vCPUs (AMD EPYC).", "r²SCAN+rVV10 relaxation, 2 runs (8 atoms): 4 s (168 k-points, 2 steps) and 10 s (80 k-points, 7 steps) on 16 vCPUs.", "r²SCAN+rVV10 single point with band energies (8 atoms, 48 k-points, bands at 110 k-points): 7 s on 16 vCPUs (Intel Xeon).", "r²SCAN+rVV10 single point with band energies (8 atoms, 48 k-points, bands at 38 k-points): 7 s on 4 vCPUs (AMD EPYC).", "r²SCAN+rVV10+SOC single point with band energies, 2 runs (8 atoms, 32 k-points): 11 s (bands at 14 k-points) and 12 s (with a search for the band edges over many further k-points) on 16 vCPUs (Intel Xeon).", "Together these used 15 vCPU-minutes."]}}